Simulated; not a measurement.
{"title": "Sn in place of In, by its depth in InSb(110)", "sort": "surface segregation", "process": "epitaxy on InSb from the vapour, or its doping, pretreatment or contamination", "equation": "Sn (deep) + In (shallow) → Sn (shallow) + In (deep)", "surface": "InSb(110): unreconstructed, and the face of cleavage rather than the usual one of growth. It is clean.", "series": [{"series": "surface segregation, as the crystal changes (dopant: Sn; its sublattice: cation sites; face: (110); cover: none)", "what_changes": "the crystal", "here": "InSb"}, {"series": "surface segregation, as the dopant changes (its sublattice: cation sites; crystal: InSb; face: (110); cover: none)", "what_changes": "the dopant", "here": "Sn"}], "method": {"slab": "The slab has 9 atomic layers, and was built at the bulk's r²SCAN+rVV10 lattice constants. Its lowest layer is held, as is the underside's ending of H. The top's reconstruction and cover were chosen, and weren't tested against others. The dopant was relaxed from the lattice's sites, and from those with four neighbours in the lattice also with one bond stretched. No other form, such as an interstitial, was searched for. For this record DFT relaxed all but the 24 held atoms of the slab's 120 (In₅₃SnSb₅₄H₁₂), in a periodic cell of 13.83 by 13.04 Å at 90° (1.80 nm²) that is 32.5 Å high.", "dft": "Plane-wave PAW DFT in our DFT code, with a cutoff of 510 eV (around which the plane waves fade out), a 2×2 mesh of k-points shifted from Γ by 0.5 and 0.5 of a step, Gaussian smearing of 0.02 eV and a dipole correction. Structures were converged on r²SCAN+rVV10's own forces, to 0.03 eV/Å unless a doubt says otherwise, by our optimiser, in which a learned potential only chooses the next point. Each energy is then a single point with a search for lower electronic states, magnetic ones included. The values in HSE06-D3(BJ), rev-vdW-DF2 and RPBE are such single points on r²SCAN+rVV10's structures, and not those methods' own minima or saddles. RPBE has no dispersion term, so can put a state that dispersion binds, as it does a large adsorbed molecule, far too high. The values on a finer k-mesh are single points on the same structures.", "search": "Each slab was relaxed by DFT from the built lattice, with no search for rebuilt forms, so a lower form may exist.", "warnings": "The optimiser's points go through the program's interface for dynamics, which can warn of a trajectory's energy whenever the search jumps to an unrelated structure. A real change of electronic state at a given structure shows against its single point, and is then listed as a doubt."}, "known_errors": ["This sort of step missed our check against measurements. Against 6 measured segregation enthalpies on Si(001) and Ge(001), r²SCAN+rVV10 was off by 0.29 eV on average (53% of their mean size), and too low in 4. On the same structures the error was 0.30 eV (53%) in HSE06-D3(BJ), 0.26 eV (47%) in rev-vdW-DF2, 0.28 eV (51%) in RPBE. Of 9 differences over 0.3 eV between those cases, r²SCAN+rVV10 had the right sign in 8, and was off by 0.39 eV (72%) on average. The references are all one laboratory's, from growth that may not have reached equilibrium, and no compound was checked.", "On our structures, mostly of non-metals, VASP's single points repeated 133 of r²SCAN+rVV10's barriers to 0.008 eV on average (1% of their mean size), and 159 reaction energies to 0.012 eV (1%). A finer k-mesh moved such values by under 0.01 eV on average (under 1%), and by 0.17 eV at most.", "Segregation energies can depend more on the k-mesh than that average, where the dopant gives a carrier. A dopant can also give its carrier to the surface's own states, and its energy then needn't have levelled off by the deep reference's layer.", "Energies are electronic ones, extrapolated to no smearing, with no zero-point, thermal or entropy terms and no spin–orbit coupling. They hold for this slab and coverage, and the slab's size wasn't varied for this case."], "values": [{"quantity": "segregation energy to the top atomic layer", "definition": "The neutral slab's energy with the Sn atom there, less that with it in the sixth atomic layer, so it's negative where the shallower site is favoured. There is one Sn atom to 180 Å² of the face, so neither state is the dilute bulk's.", "eV": {"r²SCAN+rVV10": -0.54, "HSE06-D3(BJ)": -0.64, "rev-vdW-DF2": -0.33, "RPBE": -0.31, "r²SCAN+rVV10 on a finer k-mesh": -0.48}, "agreement": "The slab's 3 methods with dispersion agree on the sign, and span 0.31 eV, or 57% of r²SCAN+rVV10's value. RPBE, without dispersion, has the same sign as r²SCAN+rVV10."}, {"quantity": "segregation energy to the second atomic layer", "definition": "As for the value before, at this site.", "eV": {"r²SCAN+rVV10": -0.1, "HSE06-D3(BJ)": -0.15, "rev-vdW-DF2": -0.04, "RPBE": 0.0, "r²SCAN+rVV10 on a finer k-mesh": -0.11}, "agreement": "The slab's 3 methods with dispersion agree on the sign, and span 0.11 eV."}, {"quantity": "segregation energy to the third atomic layer", "definition": "As for the value before, at this site.", "eV": {"r²SCAN+rVV10": -0.09, "HSE06-D3(BJ)": -0.09, "rev-vdW-DF2": -0.07, "RPBE": -0.07, "r²SCAN+rVV10 on a finer k-mesh": -0.06}, "agreement": "The slab's 3 methods with dispersion agree on the sign, and span 0.02 eV. RPBE, without dispersion, has the same sign as r²SCAN+rVV10."}, {"quantity": "segregation energy to the fourth atomic layer", "definition": "As for the value before, at this site.", "eV": {"r²SCAN+rVV10": -0.01, "HSE06-D3(BJ)": -0.01, "rev-vdW-DF2": -0.01, "RPBE": -0.01, "r²SCAN+rVV10 on a finer k-mesh": -0.02}, "agreement": "The slab's 3 methods with dispersion agree on the sign, and span 0.00 eV."}], "notes": ["r²SCAN+rVV10 on a finer k-mesh's values are less sure, since the program warned of the state “Sn in the second atomic layer” (unconfirmed state)."], "states": {"about": "All of these are r²SCAN+rVV10's, unless a key names another method. An atom's number is its place in the cell, and a bonded neighbour is any atom within about 1.3 times the sum of the covalent radii, which at a saddle can be a mere contact. Atoms' moments are Hirshfeld's. A slab's gap and edges are those of the whole thin slab at its k-points, surface states and underside included, so they aren't the material's own. Those points omit Γ, so they can overstate even the slab's gap, and serve only to compare states. The dipole is the whole cell's, and is positive where its positive end is on top.", "each": [{"state": "Sn in the top atomic layer", "formula": "In₅₃SnSb₅₄H₁₂", "forms_relaxed_by_dft": 1, "bonded_neighbours_Å": {"Sn8": "Sb20 2.84, Sb5 2.86, Sb4 2.86"}, "bader_charges_e": {"Sn8": 0.29}, "moments_muB": {"cell": 1.0, "Sn8": 0.49}, "gap_eV": {"r²SCAN+rVV10": 0.69, "HSE06-D3(BJ)": 0.93}, "band_edges_from_the_vacuum_eV": {"r²SCAN+rVV10": {"highest_filled": -4.86, "lowest_empty": -4.17}, "HSE06-D3(BJ)": {"highest_filled": -4.95, "lowest_empty": -4.02}}, "dipole_e_Å": 0.21, "positions_Å": "Sb4 2.36 4.61 26.14; Sb5 6.86 4.61 26.14; Sn8 4.61 6.34 25.76; Sb20 4.61 8.02 23.47"}, {"state": "Sn in the second atomic layer", "formula": "In₅₃SnSb₅₄H₁₂", "forms_relaxed_by_dft": 2, "bonded_neighbours_Å": {"Sn16": "Sb14 2.88, Sb13 2.91, Sb28 2.91, Sb4 2.91"}, "bader_charges_e": {"Sn16": 0.37}, "moments_muB": {"cell": 1.0, "Sb13": 0.12, "Sb4": 0.11, "In8": 0.11}, "gap_eV": {"r²SCAN+rVV10": 0.18, "HSE06-D3(BJ)": 0.31}, "band_edges_from_the_vacuum_eV": {"r²SCAN+rVV10": {"highest_filled": -3.96, "lowest_empty": -3.78}, "HSE06-D3(BJ)": {"highest_filled": -3.91, "lowest_empty": -3.61}}, "dipole_e_Å": 0.24, "positions_Å": "Sb4 2.35 4.63 26.22; Sb13 -0.08 1.44 23.55; Sb14 4.62 1.56 23.52; Sn16 2.24 3.17 23.70; Sb28 2.33 4.79 21.28"}, {"state": "Sn in the third atomic layer", "formula": "In₅₃SnSb₅₄H₁₂", "forms_relaxed_by_dft": 2, "bonded_neighbours_Å": {"Sn32": "Sb29 2.88, Sb28 2.89, Sb20 2.89, Sb44 2.89"}, "bader_charges_e": {"Sn32": 0.39}, "moments_muB": {"cell": 1.0, "In8": 0.13, "Sb44": 0.12}, "gap_eV": {"r²SCAN+rVV10": 0.18, "HSE06-D3(BJ)": 0.28}, "band_edges_from_the_vacuum_eV": {"r²SCAN+rVV10": {"highest_filled": -3.99, "lowest_empty": -3.81}, "HSE06-D3(BJ)": {"highest_filled": -3.92, "lowest_empty": -3.64}}, "dipole_e_Å": 0.2, "positions_Å": "Sb20 4.61 8.04 23.64; Sb28 2.30 4.73 21.34; Sb29 6.93 4.73 21.34; Sn32 4.61 6.45 21.23; Sb44 4.61 8.08 18.84"}, {"state": "Sn in the fourth atomic layer", "formula": "In₅₃SnSb₅₄H₁₂", "forms_relaxed_by_dft": 2, "bonded_neighbours_Å": {"Sn40": "Sb38 2.89, Sb37 2.89, Sb52 2.91, Sb28 2.91"}, "bader_charges_e": {"Sn40": 0.4}, "moments_muB": {"cell": 1.0, "Sb28": 0.11}, "gap_eV": {"r²SCAN+rVV10": 0.15, "HSE06-D3(BJ)": 0.27}, "band_edges_from_the_vacuum_eV": {"r²SCAN+rVV10": {"highest_filled": -3.89, "lowest_empty": -3.74}, "HSE06-D3(BJ)": {"highest_filled": -3.83, "lowest_empty": -3.56}}, "dipole_e_Å": 0.24, "positions_Å": "Sb28 2.31 4.80 21.40; Sb37 -0.03 1.47 18.94; Sb38 4.65 1.47 18.94; Sn40 2.31 3.17 19.00; Sb52 2.31 4.80 16.59"}, {"state": "Sn in the sixth atomic layer", "formula": "In₅₃SnSb₅₄H₁₂", "forms_relaxed_by_dft": 2, "bonded_neighbours_Å": {"Sn64": "Sb61 2.89, Sb62 2.89, Sb52 2.91, Sb76 2.91"}, "bader_charges_e": {"Sn64": 0.4}, "moments_muB": {"cell": 1.0, "Sb76": 0.11}, "gap_eV": {"r²SCAN+rVV10": 0.16, "HSE06-D3(BJ)": 0.28}, "band_edges_from_the_vacuum_eV": {"r²SCAN+rVV10": {"highest_filled": -3.9, "lowest_empty": -3.74}, "HSE06-D3(BJ)": {"highest_filled": -3.84, "lowest_empty": -3.56}}, "dipole_e_Å": 0.21, "positions_Å": "Sb52 2.31 4.80 16.74; Sb61 -0.04 1.46 14.36; Sb62 4.65 1.47 14.36; Sn64 2.30 3.16 14.34; Sb76 2.31 4.81 11.94"}]}, "run_times": ["r²SCAN+rVV10 relaxation in our DFT code, with the learned potential PET-MAD choosing the steps, 9 runs (120 atoms): 527 to 3,789 s each on 32 vCPUs (AMD EPYC, Intel Xeon).", "r²SCAN+rVV10 single point in our DFT code, with a search for lower electronic states, 9 runs (120 atoms): 175 to 774 s each on 32 vCPUs (AMD EPYC, Intel Xeon).", "rev-vdW-DF2 single point in our DFT code, with a search for lower electronic states, 5 runs (120 atoms): 130 to 2,556 s each on 32 vCPUs (AMD EPYC, Intel Xeon).", "RPBE single point in our DFT code, with a search for lower electronic states, 5 runs (120 atoms): 252 to 986 s each on 32 vCPUs (AMD EPYC, Intel Xeon).", "HSE06-D3(BJ) single point in our DFT code, with a search for lower electronic states, 5 runs (120 atoms): 47 to 53 s each on one H100.", "r²SCAN+rVV10 single point in our DFT code, with a search for lower electronic states, 5 runs (120 atoms): 594 to 1,474 s each on 60 vCPUs (AMD EPYC)."]}